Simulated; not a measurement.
{"formula": "ZnInGaSn", "space_group": "F-43m", "property": "Mössbauer parameters", "of": {"nucleus": "119Sn"}, "method": {"name": "r²SCAN", "program": "dft", "known_error": "In our tests its isomer shifts missed 27 measured ones by 0.12 mm/s on average, and its splittings were typically a quarter off, and too large for tin(II)."}, "notes": ["The parameters are for atoms at rest. Velocities are for the γ ray of 23.87 keV.", "The isomer shift is against CaSnO₃ or SnO₂, from the density at the nucleus by a straight line that is fitted to the measured shifts of 27 sites. How well it ranks similar crystals hasn't been tested.", "The values leave out spin–orbit coupling.", "The remaining notes are on the crystal's structure and ground state.", "r²SCAN puts grey tin, the reference for Sn, about 0.1 eV per atom too far below white tin, the metal (against the real difference in Mehl et al., arXiv:2010.07168). So a metal's formation energy can be about 0.1 eV too high for each Sn atom, as our fit to measured intermetallics also finds, with a wide scatter. That changes its energy above the hull only where elemental Sn is a competing phase."], "structure": {"cell": {"a": 7.054}, "sites": [["Zn", "4a", 0, 0, 0], ["In", "4c", 0.25, 0.25, 0.25], ["Ga", "4b", 0.5, 0.5, 0.5], ["Sn", "4d", 0.75, 0.75, 0.75]], "relaxed_in": "r²SCAN", "starting_structure": "a calculated one from the Alexandria database"}, "values": {"sites": {"Sn": {"isomer_shift_mm_per_s": 2.71, "quadrupole_splitting_mm_per_s": 0}}}, "ground_state": {"method": "r²SCAN", "program": "dft", "energy_above_hull_meV_per_atom": 205, "magnetic_order": "none"}, "notes_on_the_results": {"notes": ["By Löwdin's projections, Sn's valence shell holds 1.59 s and 2.53 p electrons. These counts move charge from anions to cations, so they compare only between sites with like neighbours, and to about 0.03 electron. In a few test crystals an s electron was worth about +3.6 mm/s of shift, and a p electron −0.4."]}, "run_times": {"this_property": ["r²SCAN single point with electric field gradients, 2 runs (4 atoms): 28 s (17×17×17 k-mesh) and 81 s (23×23×23 k-mesh) on 4 vCPUs (Intel Xeon).", "r²SCAN single point (4 atoms, 14×14×14 k-mesh): 34 s on 4 vCPUs (Intel Xeon).", "Together these used 9.5 vCPU-minutes."]}}